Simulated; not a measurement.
{"formula": "Mg2TiAu3", "space_group": "P4/mmm", "property": "electric field gradients and quadrupole couplings", "method": {"name": "r²SCAN", "program": "dft", "known_error": "In our tests on 74 crystals, none a known magnet or with a U, 83 quadrupole couplings lay typically 10% from the measured ones, but small ones can be far off, and in four salts with nearly degenerate d orbitals Fe's Mössbauer splittings were mostly 1.6 to 3 times too large."}, "notes": ["Spin–orbit coupling is left out, which can move the gradients at and beside Au. In our tests it moved some heavy elements' by next to nothing, and Bi's in Bi₂Se₃ by over half.", "The gradients are those of the magnetic state, whose order, uneven filling of the orbitals or slight distortion can give a site a gradient or an asymmetry that the structure's symmetry forbids. An NQR line leaves out the hyperfine field of that order, which would split it.", "The remaining notes are on the crystal's structure and ground state.", "r²SCAN can give a metal moments that are too large, or that the real one lacks, and can choose the wrong order."], "caution": "Some of these results are doubtful; see the notes after them.", "values": {"sites": null}, "structure": {"cell": {"a": 3.149, "c": 10.489}, "sites": [["Mg", "2g", 0, 0, 0.3333], ["Ti", "1a", 0, 0, 0], ["Au", "1d", 0.5, 0.5, 0.5], ["Au", "2h", 0.5, 0.5, 0.1655]], "relaxed_in": "r²SCAN", "starting_structure": "a calculated one from the Alexandria database"}, "ground_state": {"method": "r²SCAN", "program": "dft", "energy_above_hull_meV_per_atom": 21, "magnetic_order": "antiferromagnetic"}, "notes_on_the_results": {"notes": ["The gradients are for atoms at rest. Vzz is the tensor's principal value of largest size, in 10²¹ V/m², and η its asymmetry. C_Q is the size of eQVzz/h, for ¹⁹⁷Au, which has spin 3/2 and Q = +547 mb (Stone, IAEA, INDC(NDS)-0833, 2021). A site's number counts its element's sites in the structure's order. None is given as a value, since a gradient at Au didn't settle.", "The gradient at Au1 didn't settle, since its Vzz of about +0.58 changes by 0.53 on a coarser mesh of k-points.", "At Au2, Vzz = +1.87 along c and η = 0, so ¹⁹⁷Au has C_Q = 24.7 MHz and its NQR line at 12.4 MHz. A coarser mesh of k-points changes it by 14%.", "By Löwdin's projections, Au2's d orbitals hold 9.71 electrons, and dxy + dx²−y² − (dxz + dyz)/2 − dz² is 0.00, with z along the axis of Vzz. These counts move charge from anions to cations, so they compare only between sites with like neighbours, and to about 0.03 electron. A positive imbalance makes Vzz more positive, but uneven p orbitals, which aren't counted, often outweigh it.", "Vzz at other sites: Mg +0.06, Ti +2.33.", "At another element's site that isn't called unsure, a coarser mesh of k-points may change the gradient by up to a quarter, or by 0.04 × 10²¹ V/m² where it is small."]}, "run_times": {"this_property": ["r²SCAN single point with electric field gradients, 2 runs (12 atoms, spin-polarised, 800 eV cutoff): 40 s (484 k-points) and 51 s (900 k-points) on 16 vCPUs (AMD EPYC).", "r²SCAN single point (12 atoms, 484 k-points, spin-polarised): 18 s on 16 vCPUs (AMD EPYC).", "Together these used 29 vCPU-minutes."]}}